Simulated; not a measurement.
{"formula": "C11H16O5", "space_group": "P-1", "property": "orbital make-up of the electronic states", "method": {"name": "r²SCAN+rVV10, with Löwdin's projections of the states", "program": "our DFT code", "known_error": "In our tests on 61 crystals, our DFT code and VASP agreed within 0.05 eV on a centre and 1 point on a share nine times in ten, but another choice of orbitals often changes a share by 10 to 60% of itself, and typically moves a centre by 0.1 eV, or by 0.3 for an early metal's d and 0.7 for a metal's p."}, "notes": ["Our DFT code projects the states on free atoms' orbitals, made orthogonal by Löwdin's method, and our own script averages over energy, so counts and shares are approximate.", "A shell's centre is the mean energy of the middle 80% of its filled states, over all its element's atoms, and its marks are the means around their 10% and 90% points. Its count includes its share of the bonds, so a formally empty shell has one too.", "What a shell has below the lowest energy that is counted, as in the 2s bands of N, O and F, is left out, so its count can be short.", "Energies are from the valence-band top, and states are counted down to −12 eV. A shell may have gaps between its marks, so its centre is a mean and needn't be a level. Weight in a distant band can pull a mark far out, and the centre too.", "The shares of the highest filled and the lowest empty state are means over any states that are degenerate with them. Those within 0.3 eV can differ, since a flatter band nearby can outweigh that state.", "The rest of the states lies in shells that aren't named, such as most elements' outer s, or in no orbital, as between the atoms.", "The remaining notes are on the crystal's structure and ground state.", "In a crystal of molecules, the gap in r²SCAN+rVV10 was typically 35 to 45% narrower than by G₀W₀ in our tests."], "values": {"filled_shells": {"C 2p": {"electrons_per_atom": 2.7, "centre_eV": -4.88, "lower_mark_eV": -8.6, "upper_mark_eV": -2.3}, "H 1s": {"electrons_per_atom": 0.7, "centre_eV": -5.16, "lower_mark_eV": -9.9, "upper_mark_eV": -2.3}, "O 2p": {"electrons_per_atom": 4.6, "centre_eV": -4.24, "lower_mark_eV": -8.4, "upper_mark_eV": -1.2}}, "shares_within_0.3_eV_of_the_valence_band_top_percent": {"O 2p": 59, "C 2p": 34, "H 1s": 4, "the rest": 3}, "shares_within_0.3_eV_of_the_conduction_band_bottom_percent": {"C 2p": 56, "O 2p": 24, "H 1s": 12, "the rest": 8}, "shares_of_the_highest_filled_state_percent": {"O 2p": 58, "C 2p": 35, "H 1s": 4, "the rest": 3}, "shares_of_the_lowest_empty_state_percent": {"C 2p": 54, "O 2p": 24, "H 1s": 12, "the rest": 10}}, "structure": {"cell": {"a": 6.774, "b": 8.932, "c": 9.501, "alpha": 98.08, "beta": 104.15, "gamma": 104.46}, "sites": [["C", "2i", 0.0064, 0.2876, 0.1532], ["C", "2i", 0.0569, 0.697, 0.0085], ["C", "2i", 0.1034, 0.2623, 0.9174], ["C", "2i", 0.111, 0.8125, 0.6363], ["C", "2i", 0.1547, 0.3565, 0.8032], ["C", "2i", 0.1805, 0.7993, 0.7976], ["C", "2i", 0.19, 0.2145, 0.1653], ["C", "2i", 0.2871, 0.9022, 0.5831], ["C", "2i", 0.2925, 0.2695, 0.0476], ["C", "2i", 0.2921, 0.2873, 0.7244], ["C", "2i", 0.3798, 0.3834, 0.6253], ["H", "2i", 0.0162, 0.1308, 0.3848], ["H", "2i", 0.0071, 0.3546, 0.7233], ["H", "2i", 0.0252, 0.1372, 0.8599], ["H", "2i", 0.0449, 0.6943, 0.563], ["H", "2i", 0.0705, 0.4107, 0.2173], ["H", "2i", 0.1264, 0.0851, 0.1374], ["H", "2i", 0.2004, 0.1695, 0.6557], ["H", "2i", 0.2388, 0.4795, 0.8599], ["H", "2i", 0.255, 0.9181, 0.8692], ["H", "2i", 0.3017, 0.7376, 0.8119], ["H", "2i", 0.3031, 0.2464, 0.2758], ["H", "2i", 0.345, 0.9754, 0.4114], ["H", "2i", 0.3912, 0.1981, 0.018], ["H", "2i", 0.394, 0.3925, 0.0878], ["H", "2i", 0.4294, 0.2709, 0.8024], ["H", "2i", 0.4333, 0.6037, 0.4987], ["O", "2i", 0.2117, 0.6598, 0.0685], ["O", "2i", 0.2202, 0.9256, 0.4479], ["O", "2i", 0.3342, 0.5045, 0.6005], ["O", "2i", 0.4747, 0.9487, 0.6582], ["O", "2i", 0.5097, 0.3266, 0.5669]], "relaxed_in": "r²SCAN+rVV10", "starting_structure": "a measured one from the Crystallography Open Database"}, "ground_state": {"method": "r²SCAN+rVV10", "program": "our DFT code", "energy_above_hull_meV_per_atom": 122, "magnetic_order": "none"}, "notes_on_the_results": {"notes": ["The remaining notes are on the crystal's structure and ground state.", "Its volume ends 10% smaller than in the measured structure from which it began. The calculation leaves out thermal and zero-point expansion."]}, "run_times": {"this_property": ["Our DFT code, r²SCAN+rVV10 single point with density of states (64 atoms, 36 k-points, 441-point k-mesh for the density of states): 5.2 min on 16 vCPUs (Intel Xeon)."]}}